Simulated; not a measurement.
{"formula": "MoO3", "space_group": "P6_3/m", "property": "elastic stiffness", "method": {"name": "r²SCAN, from the stresses under strains of about 1% with the atoms relaxed, at 0 K", "program": "dft", "known_error": "In our tests of r²SCAN on semiconductors and insulators without moments, the bulk modulus was typically 6% from the measured one (167 crystals), and the shear modulus 4%, mostly too high (57)."}, "notes": ["The constants are the independent ones, in Voigt's notation, with x along a and y in the plane of a and b.", "The first three moduli are a polycrystal's, as Hill's means of Reuss's and Voigt's bounds, and they give the sound speeds and the Debye temperature. The hydrostatic bulk modulus is a single crystal's, in the limit of zero pressure. The minimum conductivity is Cahill's estimate of what vibrations alone would carry in the same solid fully disordered, at high temperature, and isn't the crystal's.", "An elastically stable crystal can still have unstable vibrations.", "The remaining notes are on the crystal's structure and ground state.", "In a wide-gap oxide of Ti, V, Nb, Ta, Mo or W, the gap in r²SCAN is typically 0 to 15% below the measured edge of absorption, by our tests."], "caution": "Some of these results are doubtful; see the notes after them.", "values": {"bulk_modulus_GPa": 41.0, "shear_modulus_GPa": 27.5, "young_modulus_GPa": 67.4, "poisson_ratio": 0.23, "elastically_stable": true, "elastic_constants_GPa": {"C11": 50.7, "C12": 12.6, "C13": 30.2, "C33": 206, "C44": 27.6}, "density_g_per_cm3": 3.88, "hydrostatic_bulk_modulus_GPa": 31.6, "bulk_modulus_bounds_GPa": [31.6, 50.4], "shear_modulus_bounds_GPa": [24.5, 30.5], "universal_anisotropy_index": 1.8, "bulk_over_shear_modulus": 1.49, "young_moduli_along_x_y_z_GPa": [44.8, 44.8, 177], "linear_compressibilities_along_x_y_z_per_TPa": [15.7, 15.7, 0.26], "longitudinal_sound_speed_km_per_s": 4.47, "transverse_sound_speed_km_per_s": 2.66, "mean_sound_speed_km_per_s": 2.95, "debye_temperature_K": 353, "minimum_lattice_thermal_conductivity_W_per_m_K": 0.88}, "measured": ["Measured on MoO3 (Pnma): Debye temperature 340 K (calorimetric, specific heat).", "Measured on MoO3 (orthorhombic, Pnma): density 4.69 g/cm³.", "Measured on MoO3 (Pnma): density 4.7 g/cm³ (given as relative density).", "Measured on MoO3 (molybdite, orthorhombic, Pnma): density 4.692 g/cm³ (294 K)."], "structure": {"cell": {"a": 10.745, "c": 3.692}, "sites": [["Mo", "6h", 0.1086, 0.461, 0.25], ["O", "6h", 0.0141, 0.2818, 0.25], ["O", "6h", 0.2153, 0.7155, 0.25], ["O", "6h", 0.5013, 0.422, 0.25]], "relaxed_in": "r²SCAN", "starting_structure": "a calculated one from the Open Quantum Materials Database"}, "ground_state": {"method": "r²SCAN", "program": "dft", "energy_above_hull_meV_per_atom": 45, "magnetic_order": "none"}, "notes_on_the_results": {"notes": ["The crystal is so anisotropic that its polycrystal's bulk modulus, and what follows from that, is only a rough guide.", "The remaining notes are on the crystal's structure and ground state.", "The crystal lies 45 meV per atom above another structure of this formula, one from the Materials Project in space group P2_1/c.", "Another structure of this formula, a measured one (COD 9014987) in space group Pnma, lies 17 meV per atom below the crystal."]}, "run_times": {"this_property": ["r²SCAN relaxation in a fixed cell for the elastic constants, 5 runs (24 atoms, 72 k-points): from 14 s (2 steps) to 34 s (5 steps) on 16 vCPUs (AMD EPYC), summing to 1.9 min."]}}